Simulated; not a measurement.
{"step": "H in the O vacancy → the vacancy + H on a nearby anion, in a cell of charge +1", "site": "a vacancy of O", "place": "1.5 Å into the amorphous HfO₂ from interface 2, the first interface of SiO₂ with HfO₂", "stack": "HfO₂/SiO₂ on Si(110)", "series": ["the step H in the O vacancy → the vacancy + H on a nearby anion, in a cell of charge +1, at the O vacancy of amorphous HfO₂ in a stack of HfO₂/SiO₂ on Si(110), by its depth at interface 2, the first interface of SiO₂ with HfO₂"], "model": "The clean cell has 290 atoms and is 10.9 × 11.5 Å in the plane. It repeats 15 Å of Si, 5 Å of amorphous SiO₂, 10 Å of amorphous HfO₂ and 5 Å of amorphous SiO₂, with no vacuum. The cell is a periodic stack of 15 Å of Si(110), at its own r²SCAN lattice in the plane, and 10 Å of amorphous HfO₂, of about 8.9 g/cm³, with 5 Å of amorphous SiO₂ between them on each side. The channel's two faces have 20 Si–O and 4 Si–H bonds. The film has just enough oxygen to close every shell. The learned potentials NEP89 and PET-MAD melted the film and cooled it over about 160 ps, with restraints that kept the faces' chosen bonds, the layers and a small dipole, and kept it from crystallising. It was chosen from several such quenches for a clean gap and a weak field in the channel, in r²SCAN. r²SCAN made and undid 24 defects in it, to let it settle, and relaxed its atoms and its period. A real interface has many local structures, and this is only one model.", "method": "Plane-wave PAW DFT in our DFT code, with waves that fade out about a cutoff of 510 eV and end at 561, the one k-point (¼, ¼, ¼) and 0.01 eV of Gaussian smearing. A model of springs sketched routes for this step, with its possible partners and the sides from which they meet. A learned potential followed those, and proposed 4 routes. The meta-GGA r²SCAN took a single point at each one's top, and relaxed the ends of the lowest 3, with all atoms free in a fixed lattice. It ran a climbing-image nudged elastic band of five inner images on 1 of them. The screened hybrid HSE06 then relaxed that route's ends and band again. The values in the double range-separated hybrid HISS are single points on HSE06's structures. A charge's periodic images are removed by this study's own solution of Komsa and Pasquarello's model for layered dielectrics. A band edge is the bulk's in the same functional, lined up by the potential in its layer. Every functional's start, top and end were solved with a search for lower electronic states. This is one step at one site of one model, and another mechanism can be lower. The energies have no vibrations, tunnelling or temperature.", "known_errors": "Against 10 measured activation energies of H₂'s reaction with dangling bonds and of the H's loss, with zero-point terms, HSE06 was 0.35 eV off on average (16% of their size). That missed our marks, but beat predicting no change between like cases. The others' mean misses were: HISS 0.36 eV (17%), r²SCAN 0.39 eV (18%). At the Si and Ge of a channel, its barriers counted from H₂ in the gas were on average 0.33 eV too low (21%), and its energies to free an H atom 0.48 eV too high (18%). Some of the measured barriers count from H₂ dissolved in the oxide, which could move that first error by 0.1 eV (6%) either way. Those are all in Si, SiGe, SiC or SiO₂, and no other material's, passivant's or step's energy was checked. In 162 cases drawn at random, a wider search from another seed found a top over 0.1 eV lower in r²SCAN for 11, by up to 1.05 eV (65% of its barrier). In 124 cases, VASP's r²SCAN barrier on the same structures differed by 0.01 eV on average (0.9%).", "conventions": "The reaction energy is the end's less the start's. Each is this route's own local minimum, with the reactants or the products side by side, and their lowest form can lie well under it. Atoms keep their numbers in the clean stack, but for added ones and the site's own H, which follow those, and z runs across the layers. Each near atom is given in one periodic image, so a bond may cross the cell's edge. An IAO charge is an atom's charge in our DFT code's intrinsic atomic orbitals. This thin cell's gap is wider than the bulk's, so it can hold a carrier on atoms that it would leave in a thick layer.", "bonds_in_HSE06": {"broken": ["Hf274–H291", "Hf275–H291", "Hf283–H291"], "formed": ["O132–H291"]}, "barrier_eV": {"HSE06": 2.42, "HISS": 2.59, "r²SCAN": 2.47}, "reverse_barrier_eV": {"HSE06": 0.36, "HISS": 0.46, "r²SCAN": 0.27}, "reaction_energy_eV": {"HSE06": 2.06, "HISS": 2.12, "r²SCAN": 2.2}, "agreement_of_the_functionals": {"spread_of_the_barrier": "0.17 eV, or 7% of HSE06's barrier", "all_give_the_reaction_energy_one_sign": true}, "paths": {"HSE06": {"distance_along_it_angstrom": [0.0, 0.37, 0.79, 1.17, 1.59, 2.11, 2.57], "uncorrected_energy_eV": [0.0, 0.04, 0.51, 1.51, 2.44, 2.13, 2.09], "lengths_angstrom": {"O132–H291": [2.58, 2.5, 2.14, 1.72, 1.23, 0.99, 0.98], "Hf274–H291": [1.99, 2.0, 1.98, 1.98, 2.04, 2.34, 2.45], "Hf275–H291": [2.1, 2.15, 2.47, 2.75, 3.02, 3.36, 3.47], "Hf283–H291": [2.09, 2.1, 2.16, 2.3, 2.51, 2.89, 3.12]}}, "r²SCAN": {"distance_along_it_angstrom": [0.0, 0.38, 0.8, 1.18, 1.63, 2.08, 2.55], "uncorrected_energy_eV": [0.0, 0.04, 0.51, 1.51, 2.48, 2.27, 2.23], "lengths_angstrom": {"O132–H291": [2.58, 2.5, 2.15, 1.73, 1.21, 1.0, 0.99], "Hf274–H291": [1.98, 1.99, 1.98, 1.98, 2.05, 2.31, 2.44], "Hf275–H291": [2.09, 2.14, 2.46, 2.74, 3.04, 3.33, 3.46], "Hf283–H291": [2.08, 2.1, 2.15, 2.3, 2.54, 2.87, 3.11]}}}, "hydrogen's_vibrations_in_r²SCAN": {"moving_atoms_with_all_others_held": ["H291"], "harmonic_modes_per_cm": {"start": [987, 1317, 1507], "top": ["1177i", 1012, 1616], "end": [674, 996, 3263]}, "zero_point_energy_to_add_eV": {"barrier": {"H": -0.073, "D": -0.052}, "reverse_barrier": {"H": -0.143, "D": -0.101}, "reaction_energy": {"H": 0.07, "D": 0.049}}}, "rates": {"about": "Estimates as (kT/h) exp(−barrier/kT), with any zero-point term above, and with no entropy or tunnelling. They are for atoms that already lie as at that end, so the supply of a reactant isn't in them. A barrier under 0.15 eV has none, nor has a path with no top between its ends, or an end that is held or that lies over a dip. The isotope ratio is from the harmonic partition functions of the modes above. An error of 0.1 eV is a factor of 18 at 125 °C, and of 6 at 400 °C.", "forward at 125 °C": {"log10_per_second": {"HSE06": -16.8, "HISS": -18.9, "r²SCAN": -17.4}, "spread_in_decades": 2.1, "rate_over_that_with_D_for_every_moving_H": 1.9}, "forward at 400 °C": {"log10_per_second": {"HSE06": -4.4, "HISS": -5.7, "r²SCAN": -4.8}, "spread_in_decades": 1.3, "rate_over_that_with_D_for_every_moving_H": 1.6}, "reverse at 125 °C": {"log10_per_second": {"HSE06": 10.2, "HISS": 8.9}, "spread_in_decades": 1.3, "rate_over_that_with_D_for_every_moving_H": 3.7}, "reverse at 400 °C": {"log10_per_second": {"HSE06": 11.5, "HISS": 10.8}, "spread_in_decades": 0.7, "rate_over_that_with_D_for_every_moving_H": 2.3}}, "electrons_in_HSE06": {"gap of Si, eV": 1.13, "start": {"iao_charges": {"H291": -0.29, "Hf274": 1.5, "Hf283": 1.49, "Hf275": 1.63, "O132": -0.78}, "localised orbitals over the valence edge of Si": [{"eV": 2.49, "spin": "both", "filling": 0.0, "largest_shares": {"Hf283": 0.16, "Hf274": 0.1, "Hf194": 0.09, "Hf234": 0.05}}]}, "top": {"iao_charges": {"H291": 0.16, "Hf274": 1.34, "Hf283": 1.36, "Hf275": 1.54, "O132": -0.78}, "localised orbitals over the valence edge of Si": [{"eV": -0.6, "spin": "both", "filling": 1.0, "largest_shares": {"H291": 0.27, "Hf274": 0.12, "Hf283": 0.12, "O132": 0.11}}, {"eV": 2.51, "spin": "both", "filling": 0.0, "largest_shares": {"Hf283": 0.14, "Hf274": 0.06, "Hf194": 0.05, "Hf275": 0.04}}]}, "end": {"iao_charges": {"H291": 0.38, "Hf274": 1.32, "Hf283": 1.29, "Hf275": 1.48, "O132": -0.78}, "localised orbitals over the valence edge of Si": [{"eV": -0.03, "spin": "both", "filling": 1.0, "largest_shares": {"Hf283": 0.22, "Hf274": 0.21, "Hf275": 0.17, "H291": 0.09}}, {"eV": 2.63, "spin": "both", "filling": 0.0, "largest_shares": {"Hf283": 0.17, "Hf194": 0.09, "Hf274": 0.07, "O250": 0.05}}]}}, "ends_in_HSE06": {"start": [{"atom": "H291", "bonds_angstrom": {"Hf274": 1.988, "Hf283": 2.093, "Hf275": 2.1}, "bond_angles_degrees": [105.4, 106.6, 118.0]}, {"atom": "Hf274", "bonds_angstrom": {"H291": 1.988, "O287": 2.02, "O267": 2.022, "O132": 2.034, "O146": 2.155, "O202": 2.236}}, {"atom": "Hf283", "bonds_angstrom": {"O250": 1.944, "O146": 1.949, "H291": 2.093, "O210": 2.096, "O286": 2.222, "O281": 2.235}}, {"atom": "Hf275", "bonds_angstrom": {"O163": 1.916, "O174": 2.068, "O219": 2.091, "H291": 2.1, "O202": 2.149, "O286": 2.177}}, {"atom": "O132", "bonds_angstrom": {"Hf274": 2.034, "Hf195": 2.196, "Hf145": 2.23}, "bond_angles_degrees": [97.5, 130.4, 131.2]}], "end": [{"atom": "H291", "bonds_angstrom": {"O132": 0.983}}, {"atom": "Hf274", "bonds_angstrom": {"O287": 2.06, "O267": 2.069, "O202": 2.103, "O146": 2.114, "O132": 2.204, "O219": 2.79}}, {"atom": "Hf283", "bonds_angstrom": {"O250": 1.965, "O146": 1.991, "O286": 2.2, "O210": 2.234, "O281": 2.301}}, {"atom": "Hf275", "bonds_angstrom": {"O163": 1.955, "O174": 2.084, "O219": 2.105, "O286": 2.129, "O202": 2.213}}, {"atom": "O132", "bonds_angstrom": {"H291": 0.983, "Hf274": 2.204, "Hf145": 2.37, "Hf195": 2.428}, "bond_angles_degrees": [86.4, 92.4, 95.1, 98.1, 128.8, 135.7]}]}, "near_atoms_in_HSE06_angstrom": {"start": {"H291": [-0.05, -0.26, -1.16], "O132": [0.68, -0.23, 1.31], "Hf274": [1.57, -1.04, -0.32], "O250": [-2.02, -0.97, 0.5], "Hf283": [-1.49, -1.77, -1.19], "O190": [0.3, 2.43, 0.51], "O146": [0.13, -2.63, -0.55], "Hf145": [-1.14, -0.84, 2.45], "O219": [1.9, 1.49, -1.67], "Hf275": [0.59, 0.53, -3.0], "Hf195": [0.96, 1.73, 2.26], "O126": [-2.47, 1.18, -1.77], "O149": [-0.94, 1.12, 2.99], "O174": [-0.23, 2.35, -2.44], "O286": [-1.11, -0.82, -3.16], "O202": [1.89, -1.12, -2.53], "O287": [3.39, -0.15, -0.23], "O213": [-2.55, 2.39, 0.72], "O166": [0.08, -2.34, 2.95], "O267": [2.58, -2.67, 0.33], "O183": [2.91, 1.52, 2.17], "O123": [2.98, -1.28, 2.52], "Hf234": [1.91, -3.02, 2.3], "Si142": [3.42, -1.38, -3.18]}, "top, those over 0.1 Å from the start": {"H291": [0.0, 0.0, 0.0], "O132": [0.56, -0.14, 1.08], "Hf274": [1.63, -1.13, -0.45], "Hf195": [0.94, 1.84, 2.27], "O123": [2.9, -1.24, 2.45]}, "end, those over 0.1 Å from the start": {"H291": [0.07, 0.51, 0.5], "O132": [0.59, -0.05, 1.12], "Hf274": [1.6, -1.11, -0.53], "Hf283": [-1.41, -1.64, -1.2], "Hf195": [1.0, 1.99, 2.37], "O202": [1.97, -1.17, -2.6], "O166": [0.11, -2.2, 2.88], "O123": [2.91, -1.24, 2.46], "Si142": [3.51, -1.37, -3.24]}}, "run_times": ["r²SCAN relaxation in our DFT code (290 atoms): 198 s on 16 vCPUs (AMD EPYC).", "r²SCAN single point with a search for lower states in our DFT code, 4 runs (290 atoms): 184 to 685 s each on 32 vCPUs (AMD EPYC, AMD EPYC 9755).", "sketches of the reaction's routes from a model of springs: 5 s on 2 vCPUs (AMD EPYC).", "searches for saddles and their ends with a learned potential, and not DFT (290 atoms): 41 s on one shared H100.", "r²SCAN single point in our DFT code, 4 runs (290 atoms): 89 to 304 s each on 16 vCPUs (AMD EPYC, AMD EPYC 9755, Intel Xeon).", "r²SCAN relaxation of a reaction's end in our DFT code, 6 runs (290 atoms): 244 to 468 s each on 16 vCPUs (Intel Xeon, Intel Xeon 6975P-C).", "r²SCAN elastic band in our DFT code (290 atoms): 898 s on 32 vCPUs (AMD EPYC).", "HSE06 relaxation in our DFT code (290 atoms): 464 s on 32 vCPUs (AMD EPYC).", "HSE06 single point with a search for lower states in our DFT code (290 atoms): 86 s on one H200.", "HSE06 relaxation of a reaction's end in our DFT code, 2 runs (290 atoms): 649 to 790 s each on 32 vCPUs (Intel Xeon).", "HSE06 elastic band in our DFT code (290 atoms): 139 s on one H100.", "HSE06 single point with a search for lower states in our DFT code, 3 runs (290 atoms): 72 to 74 s each on one H100.", "HISS single point with a search for lower states in our DFT code, 3 runs (290 atoms): 92 to 95 s each on one H100.", "HISS single point with a search for lower states in our DFT code (290 atoms): 100 s on one H200.", "r²SCAN displacements of hydrogen in our DFT code, 3 runs (290 atoms): 448 to 786 s each on 16 vCPUs (Intel Xeon)."]}